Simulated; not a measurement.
{"material": "amorphous Ga₀.₈Si₀.₂O₁.₆ on GaN", "family": "amorphous insulators on GaN and silicon carbide", "design": {"channel": "GaN", "host": "Ga", "guest": "Si", "share": 0.2, "nitrogen": 0}, "what": "one periodic stack of amorphous Ga₀.₈Si₀.₂O₁.₆ and GaN(0001), with two interfaces", "formula": "Ga160H18N120O89Si10", "method": "Quenched from the melt with the learned potential PET-MAD, and partly relaxed in r²SCAN with the channel's inner planes held. The barriers use this stack's line-up, HSE06 edges for the channel, and dielectric-dependent PBE0 edges for the vibrating glass. The channel is two mirrored halves, whose backs are capped with hydrogen and face each other across a gap.", "check_against_measurements": {"summary": "Barriers for holes were compared with 18 photoemission values from three groups, mostly of simple oxides on GaN. A change of insulator within one group's values was 0.63 eV off, against 1.03 eV for predicting no change, but among the metal oxides alone it was hardly better than predicting no change. Barriers for electrons failed the same check (1.6 eV off, no better than no change), and oxynitrides, the interface's own dipole and the other properties are unchecked.", "properties": {"barrier for holes": {"bar": "missed, with an error in a change of 0.63 eV, where 0.5 was allowed and predicting no change gives 1.03", "least_change_taken_as_resolved": "0.65 eV"}}, "failed": {"barrier for electrons": "an error in a change of 1.63 eV, against a bar of 0.50 and 1.60 for predicting no change"}}, "known_limit": "Against 12 measured cases on GaN and SiC, ten of this method's conduction edges were within about 0.8 eV, as often high as low. MgO's was about 3 eV too low, and that of an oxide of Al and Ti 1.5 eV too high. So a change in the barrier for electrons between insulators was no better than predicting none.", "caveats": ["By our own rule, a cell is partly crystallised if its cations' strongest Bragg peak is over half a perfect crystal's. Glassy ones have 0.15 to 0.4 of it, and some lie between.", "The hybrid's gaps of these glasses can miss those of real films by about 2 eV either way. Silica's is 9.9 eV against a measured 8.9 (Afanas'ev and Stesmans, 2000), and MgO's barriers on GaN are 2.3 eV for holes and 0.1 for electrons, against a measured 1.2 and 2.8 (Supardan and colleagues, 2019)."], "against_photoemission": "This very pair wasn't compared. In the check's Ga₂O₃ on GaN, the insulator's conduction edge over the channel's valence edge is 0.38 eV below one group's measured value, and the barrier for holes is within 0.1 eV of one group's measured value. This design may miss by another amount.", "quench_ps": 13.8, "partly_crystallised": false, "strongest_bragg_peak_of_the_cations": 0.174, "barriers_ev": {"electrons": 0.937, "holes": 1.545}, "r2scan_gap_at_one_k_point_ev": 2.382, "largest_force_left_ev_angstrom": 0.107, "structure_from_learned_potential": {"lattice_angstrom": [[9.567, 5.524, 0.0], [-9.567, 5.524, 0.0], [0.0, 0.0, 47.997]], "sites_fractional": [["Ga", 0.0034, 0.4991, 0.5844], ["Ga", 0.1676, 0.8353, 0.5822], ["Ga", 0.0058, 0.9986, 0.5859], ["Ga", 0.1581, 0.324, 0.5872], ["Ga", 0.334, 0.6668, 0.5844], ["Ga", 0.3333, 0.1676, 0.5816], ["Ga", 0.5008, 0.4977, 0.5827], ["Ga", 0.6666, 0.8287, 0.5826], ["Ga", 0.5031, 0.999, 0.5836], ["Ga", 0.666, 0.3318, 0.584], ["Ga", 0.8354, 0.666, 0.5848], ["Ga", 0.8356, 0.1717, 0.586], ["N", 0.1679, 0.6669, 0.5708], ["N", 0.3375, 0.0015, 0.5706], ["N", 0.1666, 0.1667, 0.5704], ["N", 0.3293, 0.4954, 0.5733], ["N", 0.5, 0.8316, 0.5703], ["N", 0.502, 0.3327, 0.5697], ["N", 0.6675, 0.6631, 0.5698], ["N", 0.8359, 0.0017, 0.5737], ["N", 0.6679, 0.1668, 0.571], ["N", 0.8348, 0.497, 0.5721], ["N", 0.9995, 0.8317, 0.5704], ["N", 0.9999, 0.333, 0.5708], ["Ga", 0.1667, 0.6663, 0.5303], ["Ga", 0.3342, 0.0002, 0.53], ["Ga", 0.166, 0.1671, 0.5304], ["Ga", 0.3318, 0.4986, 0.5313], ["Ga", 0.4996, 0.8329, 0.53], ["Ga", 0.5007, 0.3333, 0.5296], ["Ga", 0.6671, 0.666, 0.5299], ["Ga", 0.8346, 0.0012, 0.5314], ["Ga", 0.6674, 0.167, 0.5305], ["Ga", 0.8338, 0.4997, 0.5309], ["Ga", 0.9994, 0.8333, 0.5303], ["Ga", 0.0002, 0.3333, 0.5307], ["N", 0.0, 0.5, 0.5171], ["N", 0.1667, 0.8333, 0.5171], ["N", 0.0, 0.0, 0.5171], ["N", 0.1667, 0.3333, 0.5171], ["N", 0.3333, 0.6667, 0.5171], ["N", 0.3333, 0.1667, 0.5171], ["N", 0.5, 0.5, 0.5171], ["N", 0.6667, 0.8333, 0.5171], ["N", 0.5, 0.0, 0.5171], ["N", 0.6667, 0.3333, 0.5171], ["N", 0.8333, 0.6667, 0.5171], ["N", 0.8333, 0.1667, 0.5171], ["Ga", 0.0, 0.5, 0.4763], ["Ga", 0.1667, 0.8333, 0.4763], ["Ga", 0.0, 0.0, 0.4763], ["Ga", 0.1667, 0.3333, 0.4763], ["Ga", 0.3333, 0.6667, 0.4763], ["Ga", 0.3333, 0.1667, 0.4763], ["Ga", 0.5, 0.5, 0.4763], ["Ga", 0.6667, 0.8333, 0.4763], ["Ga", 0.5, 0.0, 0.4763], ["Ga", 0.6667, 0.3333, 0.4763], ["Ga", 0.8333, 0.6667, 0.4763], ["Ga", 0.8333, 0.1667, 0.4763], ["N", 0.1667, 0.6667, 0.463], ["N", 0.3333, 1.0, 0.463], ["N", 0.1667, 0.1667, 0.463], ["N", 0.3333, 0.5, 0.463], ["N", 0.5, 0.8333, 0.463], ["N", 0.5, 0.3333, 0.463], ["N", 0.6667, 0.6667, 0.463], ["N", 0.8333, 1.0, 0.463], ["N", 0.6667, 0.1667, 0.463], ["N", 0.8333, 0.5, 0.463], ["N", 0.0, 0.8333, 0.463], ["N", 1.0, 0.3333, 0.463], ["Ga", 0.1667, 0.6667, 0.4222], ["Ga", 0.3333, 1.0, 0.4222], ["Ga", 0.1667, 0.1667, 0.4222], ["Ga", 0.3333, 0.5, 0.4222], ["Ga", 0.5, 0.8333, 0.4222], ["Ga", 0.5, 0.3333, 0.4222], ["Ga", 0.6667, 0.6667, 0.4222], ["Ga", 0.8333, 1.0, 0.4222], ["Ga", 0.6667, 0.1667, 0.4222], ["Ga", 0.8333, 0.5, 0.4222], ["Ga", 0.0, 0.8333, 0.4222], ["Ga", 1.0, 0.3333, 0.4222], ["N", 0.0, 0.5, 0.4089], ["N", 0.1667, 0.8333, 0.4089], ["N", 0.0, 0.0, 0.4089], ["N", 0.1667, 0.3333, 0.4089], ["N", 0.3333, 0.6667, 0.4089], ["N", 0.3333, 0.1667, 0.4089], ["N", 0.5, 0.5, 0.4089], ["N", 0.6667, 0.8333, 0.4089], ["N", 0.5, 0.0, 0.4089], ["N", 0.6667, 0.3333, 0.4089], ["N", 0.8333, 0.6667, 0.4089], ["N", 0.8333, 0.1667, 0.4089], ["Ga", 0.0, 0.5, 0.3681], ["Ga", 0.1667, 0.8333, 0.3681], ["Ga", 0.0, 0.0, 0.3681], ["Ga", 0.1667, 0.3333, 0.3681], ["Ga", 0.3333, 0.6667, 0.3681], ["Ga", 0.3333, 0.1667, 0.3681], ["Ga", 0.5, 0.5, 0.3681], ["Ga", 0.6667, 0.8333, 0.3681], ["Ga", 0.5, 0.0, 0.3681], ["Ga", 0.6667, 0.3333, 0.3681], ["Ga", 0.8333, 0.6667, 0.3681], ["Ga", 0.8333, 0.1667, 0.3681], ["N", 0.1667, 0.6667, 0.3548], ["N", 0.3333, 1.0, 0.3548], ["N", 0.1667, 0.1667, 0.3548], ["N", 0.3333, 0.5, 0.3548], ["N", 0.5, 0.8333, 0.3548], ["N", 0.5, 0.3333, 0.3548], ["N", 0.6667, 0.6667, 0.3548], ["N", 0.8333, 1.0, 0.3548], ["N", 0.6667, 0.1667, 0.3548], ["N", 0.8333, 0.5, 0.3548], ["N", 0.0, 0.8333, 0.3548], ["N", 1.0, 0.3333, 0.3548], ["H", 0.3333, 1.0, 0.3335], ["H", 0.1667, 0.1667, 0.3335], ["H", 0.3333, 0.5, 0.3335], ["H", 0.5, 0.8333, 0.3335], ["H", 0.6667, 0.6667, 0.3335], ["H", 0.6667, 0.1667, 0.3335], ["H", 0.8333, 0.5, 0.3335], ["H", 0.0, 0.8333, 0.3335], ["H", 1.0, 0.3333, 0.3335], ["Ga", 0.0024, 0.5071, 0.9973], ["Ga", 0.1715, 0.8327, 0.0027], ["Ga", 0.004, 0.9959, 0.9974], ["Ga", 0.1781, 0.3407, 0.9958], ["Ga", 0.3374, 0.6667, 0.0004], ["Ga", 0.3373, 0.1633, 0.9994], ["Ga", 0.4999, 0.4888, 0.0033], ["Ga", 0.664, 0.8287, 0.0022], ["Ga", 0.4992, 0.9959, 0.0018], ["Ga", 0.6734, 0.3306, 0.0024], ["Ga", 0.8279, 0.6626, 0.0015], ["Ga", 0.8307, 0.1565, 0.9978], ["N", 0.1693, 0.6651, 0.0139], ["N", 0.3336, 0.9999, 0.0149], ["N", 0.1696, 0.1679, 0.0104], ["N", 0.3368, 0.4988, 0.0141], ["N", 0.5003, 0.8315, 0.0149], ["N", 0.5013, 0.3218, 0.0152], ["N", 0.6641, 0.6627, 0.0147], ["N", 0.8384, 0.9972, 0.0123], ["N", 0.6705, 0.1604, 0.0137], ["N", 0.836, 0.5007, 0.0142], ["N", 0.0002, 0.8301, 0.013], ["N", 0.0007, 0.3322, 0.0085], ["Ga", 0.1668, 0.6659, 0.0541], ["Ga", 0.3336, 0.0008, 0.0548], ["Ga", 0.1674, 0.1675, 0.0525], ["Ga", 0.3331, 0.4997, 0.0542], ["Ga", 0.4994, 0.8326, 0.0547], ["Ga", 0.4997, 0.3309, 0.055], ["Ga", 0.6665, 0.6662, 0.0549], ["Ga", 0.8348, 0.0004, 0.0535], ["Ga", 0.6675, 0.1654, 0.0542], ["Ga", 0.8345, 0.5005, 0.0543], ["Ga", 0.9999, 0.8335, 0.0539], ["Ga", 0.0005, 0.3335, 0.052], ["N", 0.0, 0.5, 0.0674], ["N", 0.1667, 0.8333, 0.0674], ["N", 0.0, 0.0, 0.0674], ["N", 0.1667, 0.3333, 0.0674], ["N", 0.3333, 0.6667, 0.0674], ["N", 0.3333, 0.1667, 0.0674], ["N", 0.5, 0.5, 0.0674], ["N", 0.6667, 0.8333, 0.0674], ["N", 0.5, 0.0, 0.0674], ["N", 0.6667, 0.3333, 0.0674], ["N", 0.8333, 0.6667, 0.0674], ["N", 0.8333, 0.1667, 0.0674], ["Ga", 0.0, 0.5, 0.1082], ["Ga", 0.1667, 0.8333, 0.1082], ["Ga", 0.0, 0.0, 0.1082], ["Ga", 0.1667, 0.3333, 0.1082], ["Ga", 0.3333, 0.6667, 0.1082], ["Ga", 0.3333, 0.1667, 0.1082], ["Ga", 0.5, 0.5, 0.1082], ["Ga", 0.6667, 0.8333, 0.1082], ["Ga", 0.5, 0.0, 0.1082], ["Ga", 0.6667, 0.3333, 0.1082], ["Ga", 0.8333, 0.6667, 0.1082], ["Ga", 0.8333, 0.1667, 0.1082], ["N", 0.1667, 0.6667, 0.1216], ["N", 0.3333, 1.0, 0.1216], ["N", 0.1667, 0.1667, 0.1216], ["N", 0.3333, 0.5, 0.1216], ["N", 0.5, 0.8333, 0.1216], ["N", 0.5, 0.3333, 0.1216], ["N", 0.6667, 0.6667, 0.1216], ["N", 0.8333, 1.0, 0.1216], ["N", 0.6667, 0.1667, 0.1216], ["N", 0.8333, 0.5, 0.1216], ["N", 0.0, 0.8333, 0.1216], ["N", 1.0, 0.3333, 0.1216], ["Ga", 0.1667, 0.6667, 0.1623], ["Ga", 0.3333, 1.0, 0.1623], ["Ga", 0.1667, 0.1667, 0.1623], ["Ga", 0.3333, 0.5, 0.1623], ["Ga", 0.5, 0.8333, 0.1623], ["Ga", 0.5, 0.3333, 0.1623], ["Ga", 0.6667, 0.6667, 0.1623], ["Ga", 0.8333, 1.0, 0.1623], ["Ga", 0.6667, 0.1667, 0.1623], ["Ga", 0.8333, 0.5, 0.1623], ["Ga", 0.0, 0.8333, 0.1623], ["Ga", 1.0, 0.3333, 0.1623], ["N", 0.0, 0.5, 0.1757], ["N", 0.1667, 0.8333, 0.1757], ["N", 0.0, 0.0, 0.1757], ["N", 0.1667, 0.3333, 0.1757], ["N", 0.3333, 0.6667, 0.1757], ["N", 0.3333, 0.1667, 0.1757], ["N", 0.5, 0.5, 0.1757], ["N", 0.6667, 0.8333, 0.1757], ["N", 0.5, 0.0, 0.1757], ["N", 0.6667, 0.3333, 0.1757], ["N", 0.8333, 0.6667, 0.1757], ["N", 0.8333, 0.1667, 0.1757], ["Ga", 0.0, 0.5, 0.2164], ["Ga", 0.1667, 0.8333, 0.2164], ["Ga", 0.0, 0.0, 0.2164], ["Ga", 0.1667, 0.3333, 0.2164], ["Ga", 0.3333, 0.6667, 0.2164], ["Ga", 0.3333, 0.1667, 0.2164], ["Ga", 0.5, 0.5, 0.2164], ["Ga", 0.6667, 0.8333, 0.2164], ["Ga", 0.5, 0.0, 0.2164], ["Ga", 0.6667, 0.3333, 0.2164], ["Ga", 0.8333, 0.6667, 0.2164], ["Ga", 0.8333, 0.1667, 0.2164], ["N", 0.1667, 0.6667, 0.2298], ["N", 0.3333, 1.0, 0.2298], ["N", 0.1667, 0.1667, 0.2298], ["N", 0.3333, 0.5, 0.2298], ["N", 0.5, 0.8333, 0.2298], ["N", 0.5, 0.3333, 0.2298], ["N", 0.6667, 0.6667, 0.2298], ["N", 0.8333, 1.0, 0.2298], ["N", 0.6667, 0.1667, 0.2298], ["N", 0.8333, 0.5, 0.2298], ["N", 0.0, 0.8333, 0.2298], ["N", 1.0, 0.3333, 0.2298], ["H", 0.3333, 1.0, 0.251], ["H", 0.1667, 0.1667, 0.251], ["H", 0.3333, 0.5, 0.251], ["H", 0.5, 0.8333, 0.251], ["H", 0.6667, 0.6667, 0.251], ["H", 0.6667, 0.1667, 0.251], ["H", 0.8333, 0.5, 0.251], ["H", 0.0, 0.8333, 0.251], ["H", 1.0, 0.3333, 0.251], ["Si", 0.2243, 0.0893, 0.8263], ["Ga", 0.1491, 0.3574, 0.7022], ["O", 0.1435, 0.3832, 0.8601], ["Si", 0.4834, 0.317, 0.635], ["O", 0.5489, 0.5215, 0.7192], ["O", 0.3481, 0.8654, 0.7158], ["Ga", 0.4519, 0.9969, 0.8085], ["Ga", 0.4859, 0.5287, 0.7523], ["O", 0.4086, 0.8046, 0.8123], ["O", 0.5324, 0.4535, 0.9676], ["O", 0.699, 0.4055, 0.7821], ["O", 0.802, 0.6295, 0.8179], ["O", 0.023, 0.2514, 0.6731], ["Si", 0.673, 0.6383, 0.7004], ["Ga", 0.6144, 0.4451, 0.8808], ["O", 0.2408, 0.5203, 0.9134], ["Ga", 0.5101, 0.8247, 0.6376], ["Si", 0.3131, 0.5346, 0.9431], ["O", 0.6961, 0.3221, 0.9646], ["O", 0.0657, 0.6026, 0.8778], ["O", 0.7497, 0.0449, 0.7146], ["Ga", 0.9883, 0.2697, 0.8368], ["Ga", 0.8674, 0.4962, 0.7014], ["O", 0.3814, 0.1404, 0.7235], ["O", 0.2401, 0.386, 0.9595], ["O", 0.7629, 0.3339, 0.7239], ["O", 0.0861, 0.3372, 0.8021], ["O", 0.0745, 0.9898, 0.8119], ["O", 0.7807, 0.1012, 0.9572], ["O", 0.8937, 0.3304, 0.9119], ["O", 0.5839, 0.8434, 0.7646], ["O", 0.8216, 0.677, 0.9622], ["O", 0.1708, 0.0009, 0.7543], ["O", 0.5174, 0.4691, 0.6212], ["Ga", 0.0052, 0.2874, 0.765], ["O", 0.8057, 0.8953, 0.924], ["Ga", 0.9895, 0.3476, 0.644], ["O", 0.6143, 0.6596, 0.6704], ["O", 0.0946, 0.1808, 0.7618], ["O", 0.378, 0.5061, 0.8263], ["Ga", 0.761, 0.7211, 0.8443], ["O", 0.3712, 0.3529, 0.7665], ["Ga", 0.3149, 0.9705, 0.7429], ["O", 0.0948, 0.2776, 0.6231], ["Si", 0.0357, 0.6081, 0.7577], ["O", 0.6465, 0.8156, 0.9644], ["O", 0.8455, 0.931, 0.7712], ["Si", 0.3367, 0.9799, 0.9495], ["Ga", 0.8294, 0.2317, 0.7017], ["O", 0.4821, 0.6008, 0.9292], ["O", 0.0513, 0.0005, 0.6222], ["O", 0.1872, 0.8451, 0.6205], ["O", 0.8231, 0.6581, 0.622], ["O", 0.0169, 0.9841, 0.9595], ["Ga", 0.0008, 0.706, 0.9498], ["O", 0.6217, 0.1458, 0.8163], ["O", 0.9197, 0.091, 0.8466], ["Ga", 0.0113, 0.0322, 0.8684], ["Ga", 0.2608, 0.2001, 0.7434], ["Ga", 0.72, 0.9058, 0.6872], ["O", 0.992, 0.7997, 0.9182], ["O", 0.9335, 0.8324, 0.8624], ["Ga", 0.5142, 0.0262, 0.9021], ["O", 0.3666, 0.1437, 0.9594], ["O", 0.6603, 0.6194, 0.7741], ["Ga", 0.5395, 0.3049, 0.9444], ["Ga", 0.6738, 0.6509, 0.6369], ["O", 0.6169, 0.297, 0.6236], ["Ga", 0.6577, 0.1653, 0.641], ["Ga", 0.3311, 0.1791, 0.6882], ["Ga", 0.2107, 0.6782, 0.7036], ["O", 0.5904, 0.199, 0.9197], ["O", 0.1535, 0.7223, 0.6723], ["O", 0.6225, 0.4584, 0.9197], ["Ga", 0.0185, 0.1003, 0.6515], ["O", 0.3359, 0.6952, 0.6234], ["Ga", 0.4548, 0.6941, 0.8327], ["O", 0.4613, 0.9711, 0.9649], ["Ga", 0.2015, 0.5535, 0.8791], ["Ga", 0.6847, 0.7884, 0.7867], ["Ga", 0.7735, 0.3226, 0.762], ["Ga", 0.0339, 0.0039, 0.7764], ["Ga", 0.7424, 0.0015, 0.7511], ["O", 0.8297, 0.9812, 0.6573], ["O", 0.8961, 0.3871, 0.6755], ["O", 0.1995, 0.1244, 0.8587], ["O", 0.5994, 0.9378, 0.9181], ["Si", 0.655, 0.2025, 0.848], ["O", 0.3356, 0.9561, 0.9165], ["O", 0.8256, 0.224, 0.6231], ["O", 0.0324, 0.6079, 0.7231], ["O", 0.2528, 0.2737, 0.7095], ["O", 0.9215, 0.6517, 0.7689], ["Si", 0.7728, 0.5715, 0.7866], ["O", 0.7326, 0.794, 0.7138], ["O", 0.6455, 0.1411, 0.6783], ["Ga", 0.8893, 0.4222, 0.8818], ["O", 0.791, 0.5982, 0.6933], ["O", 0.3926, 0.6746, 0.8697], ["Si", 0.702, 0.938, 0.9409], ["O", 0.3208, 0.0216, 0.8251], ["O", 0.6502, 0.7773, 0.8245], ["O", 0.0031, 0.5545, 0.9608], ["O", 0.1816, 0.8595, 0.9631], ["O", 0.1565, 0.0751, 0.6697], ["O", 0.5427, 0.9962, 0.6217], ["O", 0.3643, 0.0372, 0.666], ["O", 0.3262, 0.6565, 0.9629], ["Ga", 0.2916, 0.3385, 0.8524], ["O", 0.4698, 0.3223, 0.6675], ["Si", 0.97, 0.9431, 0.9278], ["Ga", 0.4665, 0.9808, 0.6864], ["O", 0.6034, 0.309, 0.858], ["O", 0.4262, 0.9623, 0.7703], ["Ga", 0.2101, 0.9982, 0.6414], ["O", 0.8382, 0.303, 0.8499], ["O", 0.197, 0.7129, 0.7645], ["O", 0.6185, 0.7685, 0.619], ["O", 0.5307, 0.8591, 0.6746], ["O", 0.9713, 0.4479, 0.7689], ["O", 0.0526, 0.0592, 0.9051], ["Ga", 0.3841, 0.7638, 0.7732], ["Ga", 0.1714, 0.6859, 0.6377], ["Ga", 0.7595, 0.2449, 0.9372], ["O", 0.2566, 0.5452, 0.7012], ["O", 0.0426, 0.5133, 0.6229], ["O", 0.6408, 0.6319, 0.8736], ["O", 0.5836, 0.0635, 0.8673], ["O", 0.9977, 0.3024, 0.7258], ["O", 0.4144, 0.4026, 0.8812], ["Ga", 0.2826, 0.4006, 0.795], ["O", 0.3455, 0.1825, 0.6205], ["O", 0.2915, 0.2554, 0.8171], ["Ga", 0.4707, 0.5881, 0.8908], ["Ga", 0.6432, 0.6022, 0.9446], ["Ga", 0.9732, 0.7138, 0.8827], ["O", 0.8175, 0.5402, 0.8799], ["O", 0.8051, 0.1735, 0.769], ["O", 0.3718, 0.5838, 0.7713]]}, "structure_after_r2scan": {"lattice_angstrom": [[9.567, 5.524, 0.0], [-9.567, 5.524, 0.0], [0.0, 0.0, 47.997]], "sites_fractional": [["Ga", 0.002, 0.5038, 0.5839], ["Ga", 0.1665, 0.839, 0.583], ["Ga", 0.0017, 0.0018, 0.5866], ["Ga", 0.152, 0.3214, 0.5849], ["Ga", 0.3323, 0.6691, 0.5846], ["Ga", 0.3322, 0.1692, 0.5816], ["Ga", 0.4983, 0.4986, 0.5823], ["Ga", 0.6662, 0.8329, 0.5828], ["Ga", 0.5058, 0.0032, 0.5838], ["Ga", 0.665, 0.3317, 0.5845], ["Ga", 0.8326, 0.6677, 0.5854], ["Ga", 0.8512, 0.1814, 0.5895], ["N", 0.1681, 0.6718, 0.571], ["N", 0.3378, 0.0037, 0.5711], ["N", 0.1651, 0.165, 0.5699], ["N", 0.3262, 0.4961, 0.5734], ["N", 0.4986, 0.8333, 0.5706], ["N", 0.5012, 0.3342, 0.5698], ["N", 0.6648, 0.6656, 0.5702], ["N", 0.8343, 0.0047, 0.5736], ["N", 0.6724, 0.1696, 0.5719], ["N", 0.832, 0.4995, 0.5722], ["N", 0.9977, 0.8338, 0.571], ["N", 1.0, 0.3412, 0.5696], ["Ga", 0.1666, 0.667, 0.5304], ["Ga", 0.3344, 0.0004, 0.5303], ["Ga", 0.1656, 0.1662, 0.53], ["Ga", 0.3311, 0.4988, 0.5312], ["Ga", 0.4997, 0.8335, 0.5302], ["Ga", 0.5008, 0.3334, 0.5297], ["Ga", 0.6672, 0.6667, 0.5301], ["Ga", 0.8345, 0.0025, 0.5318], ["Ga", 0.6687, 0.1675, 0.5313], ["Ga", 0.8331, 0.4998, 0.5311], ["Ga", 0.9991, 0.8336, 0.5307], ["Ga", 0.9989, 0.3336, 0.5302], ["N", 0.0, 0.5, 0.5171], ["N", 0.1667, 0.8333, 0.5171], ["N", 0.0, 0.0, 0.5171], ["N", 0.1667, 0.3333, 0.5171], ["N", 0.3333, 0.6667, 0.5171], ["N", 0.3333, 0.1667, 0.5171], ["N", 0.5, 0.5, 0.5171], ["N", 0.6667, 0.8333, 0.5171], ["N", 0.5, 0.0, 0.5171], ["N", 0.6667, 0.3333, 0.5171], ["N", 0.8333, 0.6667, 0.5171], ["N", 0.8333, 0.1667, 0.5171], ["Ga", 0.0, 0.5, 0.4763], ["Ga", 0.1667, 0.8333, 0.4763], ["Ga", 0.0, 0.0, 0.4763], ["Ga", 0.1667, 0.3333, 0.4763], ["Ga", 0.3333, 0.6667, 0.4763], ["Ga", 0.3333, 0.1667, 0.4763], ["Ga", 0.5, 0.5, 0.4763], ["Ga", 0.6667, 0.8333, 0.4763], ["Ga", 0.5, 0.0, 0.4763], ["Ga", 0.6667, 0.3333, 0.4763], ["Ga", 0.8333, 0.6667, 0.4763], ["Ga", 0.8333, 0.1667, 0.4763], ["N", 0.1667, 0.6667, 0.463], ["N", 0.3333, 1.0, 0.463], ["N", 0.1667, 0.1667, 0.463], ["N", 0.3333, 0.5, 0.463], ["N", 0.5, 0.8333, 0.463], ["N", 0.5, 0.3333, 0.463], ["N", 0.6667, 0.6667, 0.463], ["N", 0.8333, 1.0, 0.463], ["N", 0.6667, 0.1667, 0.463], ["N", 0.8333, 0.5, 0.463], ["N", 0.0, 0.8333, 0.463], ["N", 1.0, 0.3333, 0.463], ["Ga", 0.1667, 0.6667, 0.4222], ["Ga", 0.3333, 1.0, 0.4222], ["Ga", 0.1667, 0.1667, 0.4222], ["Ga", 0.3333, 0.5, 0.4222], ["Ga", 0.5, 0.8333, 0.4222], ["Ga", 0.5, 0.3333, 0.4222], ["Ga", 0.6667, 0.6667, 0.4222], ["Ga", 0.8333, 1.0, 0.4222], ["Ga", 0.6667, 0.1667, 0.4222], ["Ga", 0.8333, 0.5, 0.4222], ["Ga", 0.0, 0.8333, 0.4222], ["Ga", 1.0, 0.3333, 0.4222], ["N", 0.0, 0.5, 0.4089], ["N", 0.1667, 0.8333, 0.4089], ["N", 0.0, 0.0, 0.4089], ["N", 0.1667, 0.3333, 0.4089], ["N", 0.3333, 0.6667, 0.4089], ["N", 0.3333, 0.1667, 0.4089], ["N", 0.5, 0.5, 0.4089], ["N", 0.6667, 0.8333, 0.4089], ["N", 0.5, 0.0, 0.4089], ["N", 0.6667, 0.3333, 0.4089], ["N", 0.8333, 0.6667, 0.4089], ["N", 0.8333, 0.1667, 0.4089], ["Ga", 0.0, 0.5, 0.3681], ["Ga", 0.1667, 0.8333, 0.3681], ["Ga", 0.0, 0.0, 0.3681], ["Ga", 0.1667, 0.3333, 0.3681], ["Ga", 0.3333, 0.6667, 0.3681], ["Ga", 0.3333, 0.1667, 0.3681], ["Ga", 0.5, 0.5, 0.3681], ["Ga", 0.6667, 0.8333, 0.3681], ["Ga", 0.5, 0.0, 0.3681], ["Ga", 0.6667, 0.3333, 0.3681], ["Ga", 0.8333, 0.6667, 0.3681], ["Ga", 0.8333, 0.1667, 0.3681], ["N", 0.1667, 0.6667, 0.3548], ["N", 0.3333, 1.0, 0.3548], ["N", 0.1667, 0.1667, 0.3548], ["N", 0.3333, 0.5, 0.3548], ["N", 0.5, 0.8333, 0.3548], ["N", 0.5, 0.3333, 0.3548], ["N", 0.6667, 0.6667, 0.3548], ["N", 0.8333, 1.0, 0.3548], ["N", 0.6667, 0.1667, 0.3548], ["N", 0.8333, 0.5, 0.3548], ["N", 0.0, 0.8333, 0.3548], ["N", 1.0, 0.3333, 0.3548], ["H", 0.3333, 1.0, 0.3335], ["H", 0.1667, 0.1667, 0.3335], ["H", 0.3333, 0.5, 0.3335], ["H", 0.5, 0.8333, 0.3335], ["H", 0.6667, 0.6667, 0.3335], ["H", 0.6667, 0.1667, 0.3335], ["H", 0.8333, 0.5, 0.3335], ["H", 0.0, 0.8333, 0.3335], ["H", 1.0, 0.3333, 0.3335], ["Ga", 0.0013, 0.5094, 0.9975], ["Ga", 0.1708, 0.8338, 0.0025], ["Ga", 0.003, 0.9977, 0.998], ["Ga", 0.1769, 0.3422, 0.9958], ["Ga", 0.3358, 0.6674, 0.0007], ["Ga", 0.3366, 0.1645, 0.9994], ["Ga", 0.4989, 0.49, 0.0032], ["Ga", 0.6635, 0.8311, 0.0019], ["Ga", 0.4979, 0.9965, 0.0017], ["Ga", 0.6723, 0.3317, 0.0023], ["Ga", 0.8264, 0.6635, 0.0012], ["Ga", 0.8296, 0.1584, 0.9976], ["N", 0.1686, 0.6666, 0.0141], ["N", 0.3328, 0.0008, 0.0149], ["N", 0.1694, 0.1697, 0.0106], ["N", 0.3361, 0.4998, 0.0142], ["N", 0.4996, 0.8326, 0.0148], ["N", 0.5007, 0.3232, 0.0151], ["N", 0.6632, 0.6645, 0.0144], ["N", 0.8374, 0.9991, 0.0124], ["N", 0.6694, 0.1615, 0.0136], ["N", 0.8346, 0.5019, 0.0142], ["N", 0.9992, 0.8308, 0.013], ["N", 1.0, 0.3339, 0.0084], ["Ga", 0.1667, 0.6662, 0.0542], ["Ga", 0.3335, 0.0008, 0.0548], ["Ga", 0.1674, 0.1679, 0.0526], ["Ga", 0.333, 0.4999, 0.0542], ["Ga", 0.4993, 0.8328, 0.0547], ["Ga", 0.4997, 0.3311, 0.0549], ["Ga", 0.6664, 0.6665, 0.0547], ["Ga", 0.8345, 0.0007, 0.0535], ["Ga", 0.6673, 0.1656, 0.0541], ["Ga", 0.8343, 0.5007, 0.0543], ["Ga", 0.9997, 0.8333, 0.0539], ["Ga", 0.0003, 0.3337, 0.052], ["N", 0.0, 0.5, 0.0674], ["N", 0.1667, 0.8333, 0.0674], ["N", 0.0, 0.0, 0.0674], ["N", 0.1667, 0.3333, 0.0674], ["N", 0.3333, 0.6667, 0.0674], ["N", 0.3333, 0.1667, 0.0674], ["N", 0.5, 0.5, 0.0674], ["N", 0.6667, 0.8333, 0.0674], ["N", 0.5, 0.0, 0.0674], ["N", 0.6667, 0.3333, 0.0674], ["N", 0.8333, 0.6667, 0.0674], ["N", 0.8333, 0.1667, 0.0674], ["Ga", 0.0, 0.5, 0.1082], ["Ga", 0.1667, 0.8333, 0.1082], ["Ga", 0.0, 0.0, 0.1082], ["Ga", 0.1667, 0.3333, 0.1082], ["Ga", 0.3333, 0.6667, 0.1082], ["Ga", 0.3333, 0.1667, 0.1082], ["Ga", 0.5, 0.5, 0.1082], ["Ga", 0.6667, 0.8333, 0.1082], ["Ga", 0.5, 0.0, 0.1082], ["Ga", 0.6667, 0.3333, 0.1082], ["Ga", 0.8333, 0.6667, 0.1082], ["Ga", 0.8333, 0.1667, 0.1082], ["N", 0.1667, 0.6667, 0.1216], ["N", 0.3333, 1.0, 0.1216], ["N", 0.1667, 0.1667, 0.1216], ["N", 0.3333, 0.5, 0.1216], ["N", 0.5, 0.8333, 0.1216], ["N", 0.5, 0.3333, 0.1216], ["N", 0.6667, 0.6667, 0.1216], ["N", 0.8333, 1.0, 0.1216], ["N", 0.6667, 0.1667, 0.1216], ["N", 0.8333, 0.5, 0.1216], ["N", 0.0, 0.8333, 0.1216], ["N", 1.0, 0.3333, 0.1216], ["Ga", 0.1667, 0.6667, 0.1623], ["Ga", 0.3333, 1.0, 0.1623], ["Ga", 0.1667, 0.1667, 0.1623], ["Ga", 0.3333, 0.5, 0.1623], ["Ga", 0.5, 0.8333, 0.1623], ["Ga", 0.5, 0.3333, 0.1623], ["Ga", 0.6667, 0.6667, 0.1623], ["Ga", 0.8333, 1.0, 0.1623], ["Ga", 0.6667, 0.1667, 0.1623], ["Ga", 0.8333, 0.5, 0.1623], ["Ga", 0.0, 0.8333, 0.1623], ["Ga", 1.0, 0.3333, 0.1623], ["N", 0.0, 0.5, 0.1757], ["N", 0.1667, 0.8333, 0.1757], ["N", 0.0, 0.0, 0.1757], ["N", 0.1667, 0.3333, 0.1757], ["N", 0.3333, 0.6667, 0.1757], ["N", 0.3333, 0.1667, 0.1757], ["N", 0.5, 0.5, 0.1757], ["N", 0.6667, 0.8333, 0.1757], ["N", 0.5, 0.0, 0.1757], ["N", 0.6667, 0.3333, 0.1757], ["N", 0.8333, 0.6667, 0.1757], ["N", 0.8333, 0.1667, 0.1757], ["Ga", 0.0, 0.5, 0.2164], ["Ga", 0.1667, 0.8333, 0.2164], ["Ga", 0.0, 0.0, 0.2164], ["Ga", 0.1667, 0.3333, 0.2164], ["Ga", 0.3333, 0.6667, 0.2164], ["Ga", 0.3333, 0.1667, 0.2164], ["Ga", 0.5, 0.5, 0.2164], ["Ga", 0.6667, 0.8333, 0.2164], ["Ga", 0.5, 0.0, 0.2164], ["Ga", 0.6667, 0.3333, 0.2164], ["Ga", 0.8333, 0.6667, 0.2164], ["Ga", 0.8333, 0.1667, 0.2164], ["N", 0.1667, 0.6667, 0.2298], ["N", 0.3333, 1.0, 0.2298], ["N", 0.1667, 0.1667, 0.2298], ["N", 0.3333, 0.5, 0.2298], ["N", 0.5, 0.8333, 0.2298], ["N", 0.5, 0.3333, 0.2298], ["N", 0.6667, 0.6667, 0.2298], ["N", 0.8333, 1.0, 0.2298], ["N", 0.6667, 0.1667, 0.2298], ["N", 0.8333, 0.5, 0.2298], ["N", 0.0, 0.8333, 0.2298], ["N", 1.0, 0.3333, 0.2298], ["H", 0.3333, 1.0, 0.251], ["H", 0.1667, 0.1667, 0.251], ["H", 0.3333, 0.5, 0.251], ["H", 0.5, 0.8333, 0.251], ["H", 0.6667, 0.6667, 0.251], ["H", 0.6667, 0.1667, 0.251], ["H", 0.8333, 0.5, 0.251], ["H", 0.0, 0.8333, 0.251], ["H", 1.0, 0.3333, 0.251], ["Si", 0.2191, 0.1141, 0.826], ["Ga", 0.1391, 0.377, 0.7019], ["O", 0.1378, 0.4003, 0.8601], ["Si", 0.4691, 0.3209, 0.6348], ["O", 0.5466, 0.5513, 0.7199], ["O", 0.3318, 0.8798, 0.7163], ["Ga", 0.4438, 0.0164, 0.8087], ["Ga", 0.4733, 0.5521, 0.7522], ["O", 0.3973, 0.8246, 0.8135], ["O", 0.5292, 0.4549, 0.9674], ["O", 0.6892, 0.4243, 0.7852], ["O", 0.7908, 0.6519, 0.8196], ["O", 0.0764, 0.3214, 0.6655], ["Si", 0.6662, 0.6616, 0.6995], ["Ga", 0.6099, 0.4612, 0.8804], ["O", 0.2405, 0.5282, 0.9134], ["Ga", 0.51, 0.8316, 0.6383], ["Si", 0.3107, 0.5395, 0.9432], ["O", 0.6956, 0.3278, 0.9646], ["O", 0.0615, 0.6175, 0.8785], ["O", 0.7138, 0.0577, 0.7175], ["Ga", 0.9823, 0.2835, 0.8369], ["Ga", 0.8575, 0.5179, 0.7027], ["O", 0.3695, 0.1567, 0.7232], ["O", 0.2373, 0.3906, 0.9595], ["O", 0.7479, 0.3592, 0.7264], ["O", 0.0754, 0.352, 0.802], ["O", 0.0678, 0.0158, 0.8121], ["O", 0.7811, 0.1085, 0.9567], ["O", 0.8933, 0.3475, 0.9116], ["O", 0.5721, 0.8587, 0.7668], ["O", 0.8175, 0.6788, 0.962], ["O", 0.1631, 0.0222, 0.7553], ["O", 0.5057, 0.4741, 0.6212], ["Ga", 0.9941, 0.3053, 0.7636], ["O", 0.8091, 0.907, 0.9236], ["Ga", 0.965, 0.3732, 0.6469], ["O", 0.5992, 0.6684, 0.6696], ["O", 0.0832, 0.2003, 0.7609], ["O", 0.3695, 0.5293, 0.8266], ["Ga", 0.7567, 0.7473, 0.8463], ["O", 0.3609, 0.3751, 0.766], ["Ga", 0.3046, 0.9898, 0.7434], ["O", 0.031, 0.2293, 0.6147], ["Si", 0.0241, 0.6277, 0.7589], ["O", 0.6486, 0.8247, 0.9641], ["O", 0.8347, 0.9519, 0.7726], ["Si", 0.3368, 0.9834, 0.9494], ["Ga", 0.7943, 0.2437, 0.7047], ["O", 0.4799, 0.607, 0.9299], ["O", 0.0274, 0.9901, 0.6238], ["O", 0.18, 0.8503, 0.6216], ["O", 0.8114, 0.6524, 0.6226], ["O", 0.0147, 0.988, 0.9602], ["Ga", 0.9987, 0.7126, 0.9498], ["O", 0.6165, 0.162, 0.8162], ["O", 0.9139, 0.1082, 0.8495], ["Ga", 0.0121, 0.052, 0.8699], ["Ga", 0.2521, 0.2208, 0.7434], ["Ga", 0.7135, 0.9392, 0.6887], ["O", 0.9919, 0.8096, 0.9186], ["O", 0.9332, 0.8519, 0.8634], ["Ga", 0.5138, 0.0322, 0.9018], ["O", 0.3665, 0.1462, 0.9596], ["O", 0.6484, 0.6373, 0.7754], ["Ga", 0.5381, 0.3085, 0.9441], ["Ga", 0.6636, 0.6506, 0.637], ["O", 0.5987, 0.2966, 0.6235], ["Ga", 0.6446, 0.1711, 0.6417], ["Ga", 0.3144, 0.1925, 0.6881], ["Ga", 0.2011, 0.6899, 0.7067], ["O", 0.5898, 0.2027, 0.92], ["O", 0.1334, 0.6934, 0.6731], ["O", 0.618, 0.462, 0.9194], ["Ga", 0.0141, 0.1285, 0.6491], ["O", 0.3365, 0.7027, 0.6237], ["Ga", 0.4471, 0.7166, 0.8337], ["O", 0.4611, 0.9741, 0.9648], ["Ga", 0.1964, 0.5673, 0.88], ["Ga", 0.6765, 0.8066, 0.7886], ["Ga", 0.7627, 0.3435, 0.7644], ["Ga", 0.0246, 0.0262, 0.7766], ["Ga", 0.7257, 0.0198, 0.7538], ["O", 0.8316, 0.0508, 0.6621], ["O", 0.8726, 0.3952, 0.6779], ["O", 0.1971, 0.1499, 0.8586], ["O", 0.5999, 0.9433, 0.9173], ["Si", 0.6504, 0.2157, 0.8481], ["O", 0.3355, 0.9603, 0.9164], ["O", 0.8141, 0.252, 0.6239], ["O", 0.0197, 0.6309, 0.7244], ["O", 0.2405, 0.2901, 0.7093], ["O", 0.9093, 0.6678, 0.7708], ["Si", 0.7602, 0.5906, 0.7884], ["O", 0.7329, 0.8205, 0.7116], ["O", 0.6221, 0.155, 0.6793], ["Ga", 0.8836, 0.4364, 0.8815], ["O", 0.7833, 0.6195, 0.6924], ["O", 0.3876, 0.6935, 0.871], ["Si", 0.7031, 0.946, 0.9404], ["O", 0.3156, 0.0463, 0.8249], ["O", 0.6428, 0.7996, 0.8264], ["O", 0.0017, 0.5623, 0.9614], ["O", 0.1816, 0.8636, 0.9631], ["O", 0.1428, 0.0961, 0.6689], ["O", 0.538, 0.0015, 0.6225], ["O", 0.3363, 0.0359, 0.667], ["O", 0.323, 0.6604, 0.9633], ["Ga", 0.2882, 0.3616, 0.8519], ["O", 0.4584, 0.3282, 0.6673], ["Si", 0.9721, 0.9527, 0.9282], ["Ga", 0.4485, 0.9902, 0.6866], ["O", 0.5997, 0.3216, 0.8588], ["O", 0.4169, 0.9804, 0.7705], ["Ga", 0.1883, 0.0022, 0.642], ["O", 0.8324, 0.3167, 0.8499], ["O", 0.1851, 0.7327, 0.7658], ["O", 0.6284, 0.7867, 0.6202], ["O", 0.5226, 0.8748, 0.6752], ["O", 0.9633, 0.4655, 0.7686], ["O", 0.0597, 0.0722, 0.9065], ["Ga", 0.3716, 0.7814, 0.7744], ["Ga", 0.1733, 0.6949, 0.6378], ["Ga", 0.7609, 0.2537, 0.9369], ["O", 0.2468, 0.5586, 0.7126], ["O", 0.0417, 0.524, 0.6223], ["O", 0.642, 0.6545, 0.8759], ["O", 0.5789, 0.0739, 0.8667], ["O", 0.9746, 0.3051, 0.7233], ["O", 0.4149, 0.4245, 0.8801], ["Ga", 0.2738, 0.4229, 0.795], ["O", 0.3284, 0.1895, 0.6204], ["O", 0.288, 0.2796, 0.8166], ["Ga", 0.4681, 0.6071, 0.8913], ["Ga", 0.6392, 0.6032, 0.9444], ["Ga", 0.9691, 0.7276, 0.8826], ["O", 0.8129, 0.5552, 0.8799], ["O", 0.7959, 0.1952, 0.7699], ["O", 0.3607, 0.6038, 0.7725]]}, "definitions": "The barrier for holes is the channel's valence edge less the insulator's, and that for electrons is the insulator's conduction edge less the channel's. By our own rule, the glass's valence edge passes over one filled level for every 20 anions, which in oxides usually puts it 0.2 to 0.7 eV under the highest, and with nitrogen can put it further. Its conduction edge passes over up to as many empty levels that are spread over fewer than ten atoms.", "run_times": ["r²SCAN and HSE06 on the channel's crystal (4 atoms): 11 s on 16 vCPUs (Intel Xeon).", "melt, quench and vibrations of the glass with PET-MAD, 6 runs (117 atoms): 2,373 to 4,207 s each on 4 vCPUs (AMD EPYC).", "r²SCAN relaxation of the glass in the DFT code, 6 runs (117 atoms): 227 to 546 s each on 16 vCPUs (AMD EPYC, Intel Xeon).", "levels of the glass in the DFT code, once with HSE06 and twice with dielectric-dependent PBE0, 6 runs (117 atoms): 322 to 567 s each on 16 vCPUs (AMD EPYC).", "melt and quench of the insulator on the channel with PET-MAD, 10 runs (307 atoms): 1,453 to 2,042 s each on 16 vCPUs (AMD EPYC).", "r²SCAN relaxation of the stack in the DFT code, 10 runs (397 atoms): 385 to 1,086 s each on 16 vCPUs (AMD EPYC, Intel Xeon)."]}